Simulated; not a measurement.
{"formula": "Sr5Si3", "space_group": "I4/mcm", "property": "orbital make-up of the electronic states", "method": {"name": "r²SCAN, with Löwdin's projections of the states", "program": "our DFT code", "known_error": "In our tests on 61 crystals, our DFT code and VASP agreed within 0.05 eV on a centre and 1 point on a share nine times in ten, but another choice of orbitals often changes a share by 10 to 60% of itself, and typically moves a centre by 0.1 eV, or by 0.3 for an early metal's d and 0.7 for a metal's p."}, "notes": ["Our DFT code projects the states on free atoms' orbitals, made orthogonal by Löwdin's method, and our own script averages over energy, so counts and shares are approximate.", "A shell's centre is the mean energy of the middle 80% of its filled states, over all its element's atoms, and its marks are the means around their 10% and 90% points. Its count includes its share of the bonds, so a formally empty shell has one too.", "Energies are from the Fermi level, and states are counted down to −17 eV. A shell may have gaps between its marks, so its centre is a mean and needn't be a level. Weight in a distant band can pull a mark far out, and the centre too.", "Densities of states are of both spins, and are converged to about 5%, except beside narrow peaks and in dips. Those at the Fermi level are averaged over about 0.1 eV, so beside a steep edge they take in its tail.", "The rest of the states lies in shells that aren't named, such as most elements' outer s, or in no orbital, as between the atoms. Most metals' empty p shells aren't projected on, so their neighbours' counts and shares take in part of that weight.", "The empty d shell of Sr is projected on for the shares, and not for the counts.", "The d shell of Sr is wide enough to take in part of the neighbours' states, so its weight at the Fermi level can be too high."], "structure": {"cell": {"a": 8.094, "c": 15.784}, "sites": [["Sr", "4c", 0, 0, 0], ["Sr", "16l", 0.1809, 0.6809, 0.1399], ["Si", "4a", 0, 0, 0.25], ["Si", "8h", 0.3927, 0.8927, 0]], "relaxed_in": "r²SCAN", "starting_structure": "a measured one from the Crystallography Open Database"}, "values": {"filled_shells": {"Si 3p": {"electrons_per_atom": 4.1, "centre_eV": -1.32, "lower_mark_eV": -2.9, "upper_mark_eV": -0.3}}, "states_at_the_fermi_level_per_eV_per_atom": 0.3, "mean_states_per_eV_per_atom_in_ranges_from_the_fermi_level": {"−1.5 to 0 eV": 0.85, "−0.3 to 0 eV": 0.69, "0 to 0.3 eV": 0.21, "0 to 1.5 eV": 0.42}, "shares_at_the_fermi_level_percent": {"Sr 4d": 48, "Si 3p": 37, "the rest": 15}, "states_at_the_fermi_level_per_eV_per_atom_of_its_element": {"Sr 4d": 0.23, "Si 3p": 0.29}}, "ground_state": {"method": "r²SCAN", "program": "our DFT code", "energy_above_hull_meV_per_atom": 2, "magnetic_order": "none"}, "notes_on_the_results": {"notes": ["Within 1.5 eV of the Fermi level the density of states, per eV and atom and averaged over about 0.1 eV, is highest (1.26) at −0.30 eV. It stays above half of that from −0.47 to −0.18 eV. Within 1.5 eV of the Fermi level it is lowest (0.17) at +0.90 eV."]}, "run_times": {"this_property": ["Our DFT code, r²SCAN single point with density of states, 2 runs (16 atoms, 5×5×5 k-mesh, 9×9×9 k-mesh for the density of states): 23 to 25 s each on 16 vCPUs (AMD EPYC).", "Of these, the runs added for the analysis of the shells used 6.7 vCPU-minutes.", "Of these, the runs added for the analysis of the Fermi level used 6.1 vCPU-minutes."]}}